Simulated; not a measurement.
{"formula": "(C10H10N2I)(PF6)", "space_group": "C2/m", "property": "lattice thermal conductivity", "of": {"temperature_K": 300}, "method": {"name": "the phonons' Boltzmann equation by relaxation times, with three-phonon and isotope scattering, and wave-like tunnelling between branches, on forces from r²SCAN+rVV10", "program": "The DFT code and phono3py 4.13, with our own scripts for the force constants", "known_error": "In our tests near 300 K, some in PBEsol, crystals that were too anharmonic for this method or had imaginary modes came out at 0.3 to 4 times the measured value."}, "notes": ["Hydrogen's zero-point motion is large, and its effect on the force constants is left out. An element's sites are numbered in the order in which the structure lists them.", "Wavevectors q are in the reciprocal axes of the conventional cell.", "The values leave out spin–orbit coupling.", "The remaining notes are on the crystal's structure and ground state.", "In a crystal of molecules, the gap in r²SCAN+rVV10 was typically 35 to 45% narrower than by G₀W₀ in our tests.", "With spin–orbit coupling a gap in r²SCAN+rVV10 is usually too narrow, so it needn't be nearer the real one than the gap without."], "caution": "Some of these results are doubtful; see the notes after them.", "structure": {"cell": {"a": 13.585, "b": 6.497, "c": 8.157, "beta": 105.55}, "sites": [["C", "4i", 0.17, 0, 0.4872], ["C", "4i", 0.1675, 0, 0.6565], ["C", "4i", 0.2636, 0, 0.4507], ["C", "4i", 0.2588, 0, 0.784], ["C", "4i", 0.3501, 0, 0.7391], ["H", "4i", 0.101, 0, 0.3835], ["H", "4i", 0.0956, 0, 0.6895], ["H", "4i", 0.2701, 0, 0.3213], ["H", "4i", 0.2596, 0, 0.9171], ["H", "4i", 0.4236, 0, 0.8322], ["P", "2a", 0, 0, 0], ["N", "4i", 0.3511, 0, 0.5754], ["I", "2d", 0, 0.5, 0.5], ["F", "4i", 0.1219, 0, 0.0883], ["F", "8j", 0.0153, 0.176, 0.8686]], "relaxed_in": "r²SCAN+rVV10", "starting_structure": "a measured one from the Crystallography Open Database"}, "values": {"conductivity_W_per_m_K": null}, "ground_state": {"method": "r²SCAN+rVV10", "program": "dft", "energy_above_hull_meV_per_atom": 203, "magnetic_order": "none"}, "notes_on_the_results": {"notes": ["The conductivity isn't settled, since the fitted force constants give imaginary phonons, among them one of 7i cm⁻¹ at q = (11/12, 5/12, −1/2) (in the Brillouin zone of C2/m), with 97% of its kinetic energy on F (61% on F2 and 35% on F1), which may be the fit's error or a real instability.", "With the imaginary modes simply left out, phono3py gives 10 W/(m K) at 300 K, as a mean over directions, with principal values from 7.2 to 15. That is by relaxation times and tunnelling, and without four-phonon scattering. It may be far off, and counts as no value. In our test in DFT, five real crystals with modes of up to 110i cm⁻¹ came out at 0.3 to 1.9 times their measured conductivities.", "Its harmonic spectrum, by frozen waves, leaves it unsettled whether any mode is imaginary. The lowest came out at 12i cm⁻¹ at q = (0, 0, 1/2).", "The remaining notes are on the crystal's structure and ground state.", "Its volume ends 7% smaller than in the measured structure from which it began. The calculation leaves out thermal and zero-point expansion."]}, "run_times": {"this_property": ["Drawing of randomly displaced supercells: 3 s on 4 vCPUs (AMD EPYC).", "r²SCAN+rVV10 single point, 74 runs: from 6 s (90 atoms, 4 k-points) to 40 s (150 atoms, 4 k-points) on 16 vCPUs, summing to 20 min.", "r²SCAN DFPT permittivity and Born charges with their ground state (30 atoms, 30 k-points, further k-points of its own for the field's response): 23 s on 16 vCPUs (Intel Xeon).", "phono3py, harmonic phonons, after a fit of force constants to given forces (30 atoms, 210 q-points): 5.3 min on 16 vCPUs (AMD EPYC).", "phono3py, phonon Boltzmann transport by relaxation times with three-phonon scattering, after a fit of force constants to given forces (30 atoms, 210 q-points): 8.1 min on 16 vCPUs (AMD EPYC).", "Together these used 9.0 vCPU-hours."]}}